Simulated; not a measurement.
{"material": "amorphous SiO₂/largely crystalline HfO₂ with an oxide layer of 50% Ce and 50% Sr", "family": "dipole layers between amorphous silica and largely crystalline hafnia", "design": {"dopant": "Sr", "codopant": "Ce", "share": 50}, "added_cations_1e14_per_cm2": {"Ce": 3.63, "Sr": 3.63}, "method": "Learned potentials made this structure. NEP89 quenched the two films, and PET-MAD relaxed them, and then, with every mass set to 25 u, melted the middle of the stack at 5000 K, held it at 3200 K for 4.5 ps, cooled it to 1400 K in 9 ps and then to 100 K, and relaxed it. r²SCAN at 500 eV (PAW, Γ point, dipole correction) then relaxed it for up to 12 steps, towards 0.12 eV/Å. Atoms tagged 0 stayed where the potentials put them, and those tagged 2 moved as one body. The undoped stacks' and crystalline oxides' values were calculated beforehand in the DFT code, with the same PAW files. A threshold shift is the vacuum step of a blank, which is the same stack with a layer of HfO₂, less this stack's.", "check_against_measurements": "This method missed its check: for six elements, differences between mean shifts were 0.32 V off, where 0.25 was allowed and predicting no change gives 0.44. That supports a large change's direction, and not its size. The other quantities are unchecked. No measured shift was compared for Ce. Measured with Sr alone, in other stacks: the most negative of five caps of unknown dose (Kirsch et al., Applied Physics Letters, 2008), whose shifts were 0.25 to 0.6 V in size (Sivasubramani et al., VLSI Symposium 2007).", "limits": "There is no silicon channel, gate metal or fixed charge, and the layer was put at the interface by hand. The potentials have no explicit long-range electrostatics. PET-MAD's energies favour large dipoles more than r²SCAN's do, so it probably exaggerates differences between layers. The slab's free faces can set its gap. The melt's height is fixed by an assumed volume for each oxide, which the added thickness mostly repeats.", "note": "This is one small glass. Its step scatters from glass to glass by 0.6 to 1.2 V, depending on the layer, so only the mean of many is a prediction. A state's shares are as the DFT code divides it among the atoms, and another division would give other shares.", "zero_of_the_shifts": "The blank only adds HfO₂ to HfO₂, which should shift nothing, yet its vacuum step lies 0.26 ± 0.05 V from that of the stack with no layer, for an unknown cause. So the zero of these shifts is unsure by about that much, and those from the blank were mostly more negative than the measured ones.", "threshold_shift_of_all_cells_V": {"mean": -0.709, "standard_error": 0.071, "cells": 123, "mean_from_the_stack_with_no_layer": -0.44}, "r2SCAN": {"vacuum_step_hafnia_less_silica_eV": 0.212, "slab_gap_eV": 1.187, "highest_filled_state_shares": {"Si": 0.0, "O": 0.95, "Hf": 0.04, "Sr": 0.0, "Ce": 0.0}, "lowest_empty_state_shares": {"Si": 0.0, "O": 0.03, "Hf": 0.0, "Sr": 0.0, "Ce": 0.96}, "threshold_shift_V": -1.72, "largest_force_left_eV_per_angstrom": 0.086, "dopants": {"Ce": {"effective_coordination_number": 4.7, "oxygen_bond_angstrom": 2.183, "share_of_its_oxygens_on_Si": 0.26, "share_of_its_oxygens_on_Hf": 0.58}, "Sr": {"effective_coordination_number": 5.13, "oxygen_bond_angstrom": 2.52, "share_of_its_oxygens_on_Si": 0.43, "share_of_its_oxygens_on_Hf": 0.52}}, "Si_O_Si_bridges": 43, "oxygens_on_one_Si": 10, "O_O_bonds": 0}, "structure_from_the_learned_potentials": {"cell_angstrom": [10.5, 10.5, 30.0], "elements": "Si O O O O O O Si O Si O O Si O Si Si O O O O O O O Si O Si Si Si O Si O O Si O Si O O O Si Si O O O O O O Si Si O O O O O O Si Si O O O O O Si Si O O O O Si O Si O Si O Hf Hf O Hf Hf Hf O O Hf Hf O O Hf Hf O Hf O O O O O O O Hf O Hf Hf O O O Hf O O O O O O Hf O O Hf O O O Hf O O O Hf O O O Hf O Hf O O O O O O O Hf Hf O Hf Hf O O O O O O O O Sr O O Ce Sr Ce O O O O Ce O Ce Sr Sr O", "tags": "00010101010100010110011010101001110000010110100111100011001011001011111012222121222122121121212221111221221122111111122222211221112121211221211111111111111111111111", "positions_angstrom": [[4.192, 7.309, 6.62], [10.113, 2.678, 7.296], [5.676, 0.878, 5.498], [3.901, 4.737, 12.685], [7.445, 2.252, 7.004], [5.389, 6.865, 13.112], [2.158, 2.069, 6.775], [4.838, 8.356, 13.58], [2.629, 6.923, 6.393], [6.877, 2.624, 15.82], [1.363, 6.406, 8.721], [2.364, 5.122, 10.795], [7.486, 5.762, 8.955], [6.693, 7.176, 8.842], [5.198, 10.013, 6.318], [8.444, 0.289, 10.164], [8.448, 8.192, 6.754], [6.342, 4.548, 12.285], [5.795, 9.506, 12.83], [10.499, 6.681, 6.353], [5.989, 3.708, 5.631], [2.785, 2.568, 11.349], [9.863, 6.866, 11.733], [3.377, 1.341, 7.571], [0.817, 8.746, 12.8], [1.363, 6.176, 7.093], [2.161, 9.648, 12.866], [5.959, 2.256, 6.381], [4.997, 8.474, 15.162], [1.162, 3.162, 7.457], [6.44, 9.789, 7.339], [5.347, 2.539, 16.186], [1.3, 4.935, 9.635], [9.599, 0.324, 11.275], [8.837, 1.728, 7.601], [5.156, 6.067, 6.261], [8.263, 9.516, 9.157], [6.666, 4.734, 8.001], [5.213, 7.354, 9.458], [9.272, 5.453, 11.306], [4.788, 8.552, 5.714], [7.951, 2.302, 12.276], [4.986, 6.132, 10.545], [4.737, 2.256, 7.481], [7.057, 0.157, 10.991], [1.644, 3.34, 9.012], [6.424, 5.077, 6.407], [5.633, 9.98, 11.26], [8.946, 8.227, 13.852], [0.934, 8.415, 17.054], [8.696, 5.886, 15.932], [8.926, 6.031, 8.271], [8.643, 1.626, 9.209], [3.774, 10.405, 6.987], [2.598, 4.064, 12.029], [7.527, 3.676, 12.926], [4.245, 7.67, 8.218], [7.83, 5.786, 5.906], [5.238, 8.719, 10.344], [1.404, 4.589, 6.77], [8.95, 4.583, 12.671], [10.257, 7.586, 13.171], [8.938, 6.659, 6.761], [8.978, 0.225, 6.989], [2.309, 0.116, 14.098], [2.813, 1.052, 9.068], [10.352, 4.64, 10.371], [3.067, 1.093, 10.688], [2.077, 0.059, 11.454], [5.144, 5.61, 12.113], [7.883, 5.427, 10.468], [8.029, 9.513, 7.547], [4.304, 9.642, 20.891], [9.562, 1.53, 24.075], [4.314, 9.363, 22.974], [0.815, 7.924, 24.498], [6.063, 1.528, 24.075], [4.389, 3.082, 19.13], [9.562, 6.779, 24.074], [2.809, 4.411, 18.811], [2.564, 8.246, 22.681], [7.812, 9.366, 22.977], [2.563, 6.776, 24.071], [6.102, 1.89, 18.803], [0.809, 5.483, 24.44], [0.813, 4.112, 22.972], [9.568, 5.867, 20.352], [7.808, 5.486, 24.447], [2.568, 0.576, 20.277], [0.735, 9.618, 20.647], [7.814, 2.678, 24.501], [9.389, 4.571, 18.881], [6.063, 2.998, 22.686], [2.726, 9.664, 18.79], [7.814, 7.927, 24.502], [4.312, 7.924, 24.5], [7.811, 4.116, 22.975], [4.367, 4.326, 20.819], [6.064, 5.768, 20.364], [6.086, 0.565, 20.399], [9.589, 7.465, 18.798], [2.563, 2.996, 22.68], [4.311, 2.675, 24.5], [4.316, 8.312, 19.383], [7.808, 0.236, 24.45], [9.551, 0.277, 22.49], [7.976, 3.016, 16.981], [7.449, 1.067, 15.587], [0.815, 2.674, 24.499], [2.558, 0.272, 22.489], [2.591, 5.677, 20.378], [0.86, 4.399, 20.766], [9.792, 10.134, 15.768], [9.125, 1.058, 16.968], [0.864, 6.855, 20.531], [4.351, 6.88, 20.789], [7.282, 3.612, 14.542], [0.813, 9.362, 22.973], [9.561, 8.25, 22.686], [6.058, 0.275, 22.49], [0.809, 0.233, 24.442], [4.313, 4.113, 22.972], [2.559, 5.522, 22.488], [0.848, 1.62, 20.356], [7.731, 4.419, 20.854], [6.063, 6.776, 24.074], [6.057, 5.525, 22.488], [7.752, 3.228, 19.172], [10.014, 2.068, 13.998], [7.79, 1.715, 20.674], [4.313, 0.233, 24.445], [7.802, 9.645, 20.782], [6.064, 8.249, 22.686], [4.31, 1.669, 20.617], [9.55, 5.526, 22.489], [7.725, 8.438, 19.022], [9.523, 0.585, 20.354], [9.562, 3.0, 22.686], [2.563, 1.527, 24.072], [1.032, 8.271, 19.057], [4.312, 5.482, 24.444], [2.822, 1.827, 18.551], [9.394, 2.017, 18.849], [0.833, 4.699, 16.744], [7.575, 8.382, 16.959], [5.915, 7.166, 18.727], [2.729, 7.129, 18.865], [6.043, 4.464, 18.776], [8.288, 10.492, 13.536], [7.772, 6.925, 20.468], [4.581, 0.674, 11.038], [9.575, 7.926, 16.15], [6.304, 6.408, 16.313], [10.399, 2.266, 12.159], [3.407, 8.568, 12.836], [5.908, 9.698, 18.857], [0.32, 6.553, 14.292], [9.081, 10.115, 18.545], [0.864, 3.256, 18.62], [1.32, 3.914, 12.978], [10.213, 4.535, 15.193], [5.52, 10.485, 16.568], [1.758, 0.102, 16.323], [0.342, 2.005, 16.77]]}, "structure_after_r2SCAN": {"cell_angstrom": [10.5, 10.5, 30.0], "elements": "Si O O O O O O Si O Si O O Si O Si Si O O O O O O O Si O Si Si Si O Si O O Si O Si O O O Si Si O O O O O O Si Si O O O O O O Si Si O O O O O Si Si O O O O Si O Si O Si O Hf Hf O Hf Hf Hf O O Hf Hf O O Hf Hf O Hf O O O O O O O Hf O Hf Hf O O O Hf O O O O O O Hf O O Hf O O O Hf O O O Hf O O O Hf O Hf O O O O O O O Hf Hf O Hf Hf O O O O O O O O Sr O O Ce Sr Ce O O O O Ce O Ce Sr Sr O", "tags": "00010101010100010110011010101001110000010110100111100011001011001011111012222121222122121121212221111221221122111111122222211221112121211221211111111111111111111111", "positions_angstrom": [[4.192, 7.309, 6.62], [10.113, 2.678, 7.296], [5.676, 0.878, 5.498], [3.848, 4.758, 12.69], [7.445, 2.252, 7.004], [5.415, 6.838, 13.053], [2.158, 2.069, 6.775], [4.82, 8.318, 13.517], [2.629, 6.923, 6.393], [6.742, 2.736, 15.675], [1.363, 6.406, 8.721], [2.322, 5.12, 10.803], [7.486, 5.762, 8.955], [6.693, 7.176, 8.842], [5.198, 10.013, 6.318], [8.435, 0.284, 10.157], [8.448, 8.192, 6.754], [6.253, 4.507, 12.074], [5.772, 9.494, 12.801], [10.499, 6.681, 6.353], [5.989, 3.708, 5.631], [2.832, 2.582, 11.318], [9.96, 6.896, 11.581], [3.377, 1.341, 7.571], [0.843, 8.812, 12.788], [1.363, 6.176, 7.093], [2.235, 9.629, 12.812], [5.959, 2.256, 6.381], [4.941, 8.446, 15.091], [1.162, 3.162, 7.457], [6.44, 9.789, 7.339], [5.23, 2.839, 16.145], [1.284, 4.937, 9.629], [9.609, 0.294, 11.239], [8.837, 1.728, 7.601], [5.156, 6.067, 6.261], [8.263, 9.516, 9.157], [6.666, 4.734, 8.001], [5.213, 7.354, 9.458], [9.285, 5.496, 11.265], [4.788, 8.552, 5.714], [7.971, 2.411, 11.978], [4.903, 6.137, 10.5], [4.737, 2.256, 7.481], [7.063, 0.147, 10.994], [1.644, 3.34, 9.012], [6.424, 5.077, 6.407], [5.632, 9.976, 11.241], [8.93, 8.241, 13.638], [0.938, 8.582, 16.771], [8.65, 5.879, 15.682], [8.926, 6.031, 8.271], [8.643, 1.626, 9.209], [3.774, 10.405, 6.987], [2.57, 4.05, 12.024], [7.477, 3.712, 12.731], [4.245, 7.67, 8.218], [7.83, 5.786, 5.906], [5.25, 8.733, 10.309], [1.404, 4.589, 6.77], [8.888, 4.666, 12.626], [10.284, 7.614, 13.043], [8.938, 6.659, 6.761], [8.978, 0.225, 6.989], [2.553, 0.075, 14.034], [2.813, 1.052, 9.068], [10.321, 4.617, 10.331], [3.095, 1.105, 10.683], [2.112, 0.06, 11.423], [5.084, 5.604, 12.058], [7.882, 5.469, 10.462], [8.029, 9.513, 7.547], [4.326, 9.792, 20.552], [9.588, 1.663, 23.735], [4.34, 9.496, 22.634], [0.841, 8.057, 24.158], [6.089, 1.661, 23.735], [4.433, 3.201, 18.669], [9.588, 6.912, 23.734], [2.854, 4.522, 18.464], [2.59, 8.38, 22.341], [7.838, 9.499, 22.637], [2.59, 6.909, 23.731], [6.192, 1.993, 18.479], [0.836, 5.617, 24.1], [0.839, 4.246, 22.632], [9.589, 6.001, 20.026], [7.834, 5.619, 24.107], [2.622, 0.713, 19.932], [0.761, 9.747, 20.318], [7.84, 2.811, 24.161], [9.402, 4.689, 18.567], [6.089, 3.132, 22.346], [2.761, 9.79, 18.45], [7.84, 8.06, 24.162], [4.338, 8.057, 24.16], [7.838, 4.249, 22.635], [4.417, 4.451, 20.445], [6.068, 5.878, 20.047], [6.121, 0.694, 20.07], [9.62, 7.578, 18.489], [2.589, 3.129, 22.34], [4.337, 2.808, 24.16], [4.331, 8.425, 19.08], [7.834, 0.37, 24.11], [9.577, 0.41, 22.15], [7.961, 3.158, 16.68], [7.206, 1.145, 15.463], [0.842, 2.808, 24.159], [2.585, 0.405, 22.149], [2.63, 5.783, 20.042], [0.896, 4.516, 20.412], [9.689, 10.259, 15.511], [9.022, 1.17, 16.7], [0.894, 6.974, 20.222], [4.36, 7.016, 20.487], [7.124, 3.572, 14.301], [0.84, 9.496, 22.633], [9.588, 8.384, 22.346], [6.084, 0.409, 22.15], [0.836, 0.367, 24.102], [4.339, 4.247, 22.633], [2.586, 5.655, 22.148], [0.895, 1.738, 19.997], [7.749, 4.557, 20.532], [6.089, 6.909, 23.734], [6.083, 5.658, 22.148], [7.791, 3.353, 18.892], [9.87, 2.056, 13.787], [7.827, 1.846, 20.39], [4.34, 0.366, 24.105], [7.819, 9.776, 20.451], [6.09, 8.382, 22.346], [4.337, 1.819, 20.201], [9.577, 5.659, 22.149], [7.729, 8.546, 18.724], [9.55, 0.708, 20.038], [9.589, 3.133, 22.346], [2.589, 1.66, 23.732], [1.061, 8.391, 18.766], [4.339, 5.616, 24.104], [2.847, 1.92, 18.122], [9.409, 2.126, 18.541], [0.832, 4.881, 16.577], [7.619, 8.383, 16.679], [5.92, 7.286, 18.447], [2.748, 7.248, 18.552], [6.1, 4.603, 18.42], [8.226, 10.487, 13.479], [7.791, 7.049, 20.149], [4.613, 0.695, 11.01], [9.59, 7.942, 15.944], [6.278, 6.385, 16.162], [10.321, 2.293, 11.977], [3.416, 8.487, 12.706], [5.926, 9.816, 18.522], [0.312, 6.559, 14.139], [9.087, 10.22, 18.235], [0.884, 3.388, 18.321], [1.262, 3.847, 12.918], [10.137, 4.5, 15.106], [5.203, 10.617, 16.341], [1.622, 0.304, 16.115], [0.184, 2.251, 16.39]]}, "run_times": ["melt and quench of 2 cells with the learned potential PET-MAD, 64 runs (164 atoms): 2,319 to 6,924 s each on 4 vCPUs (AMD EPYC, Intel Xeon).", "r²SCAN relaxation, 128 runs (164 atoms): 512 to 8,379 s each on 16 vCPUs (AMD EPYC, Intel Xeon).", "HSE06 single point, 4 runs (164 atoms): 915 to 1,430 s each on 16 vCPUs (Intel Xeon)."]}